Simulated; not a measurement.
{"series": "O K edges: oxygen vacancies in amorphous In–Ga–Zn oxide (In:Ga:Zn = 4:1:1)", "what_changes": "the site", "about": "These values are gathered from the members' own records, and the series may have further members that aren't given here. A pair of members is compared in the methods that have both. The methods disagree on it if two put it in opposite orders, each by more than any stated margin, and it's otherwise too close to tell if one is within that margin. Signs are counted likewise. A percentage is null where the mean size is within the margin. Agreement between methods doesn't show that they're right.", "quantities": [{"quantity": "the edge of the most changed O within 4 Å at charge 0, in eV", "methods_and_checks": ["Plane-wave PAW DFT in VASP 6.6.1, with the potentials In_d, Ga_d_GW, Zn, O and H, at 450 eV, in a periodic amorphous cell of about 72 metal atoms, made self-consistent at the one k-point (¼, ¼, ¼). Each run begins with a rough one in PBEsol, which in a charged cell gives a BRMIX warning, as it starts from neutral atoms. Every run is a single point at a structure that r²SCAN relaxed in our DFT code, in a cell that a learned potential had quenched. A defect's structure is a minimum from a search about one site. It needn't be the lowest there, nor its charge the stable one. The cell has one defect for about 100 O, and a uniform background cancels any charge. Its O are matched to the perfect film's by the least movement, which also names any vacant site, and a distance from the defect is from the nearest of that site and its H. The O K edge is the absorption of X-rays by one O's 1s electron, in the dipole approximation, as the mean of three polarisations. The cell is made self-consistent, without spin, with a whole 1s electron or half of one taken from that O and from the cell, in the meta-GGA r²SCAN or LAK. With that density held, the empty levels are found at four special k-points. A line's energy is its level, plus the cost in total energy of the whole hole in the same functional, plus one constant for each method, which puts crystalline ZnO's highest peak at 537.6 eV, the median of seven published spectra, which span 1.1 eV. Lines are Gaussians, 1 eV wide at half height, and there are no vibrations or excitations of a second electron. Everything is for 528 to 548 eV. The edge is where the cross-section first reaches 0.25 Mb, the mean energy is weighted by it, and a peak is a maximum that stands out by 3% of the highest. An initial-state shift is the depth of r²SCAN's 1s level with no hole, less the mean in the perfect cell. For that, the levels of the half of the atoms that lie furthest from the defect are aligned with the perfect cell's. The O is the hydroxyl's, or at a vacancy the one within 4 Å whose level the vacancy changes most, up or down. It's compared with the O at the same site of the perfect film. A film's spectrum would be the mean over all its O. In, Ga and Zn count as bonded to O within 2.65, 2.35 and 2.5 Å, and to H within 2.45, 2.2 and 2.25, and H to O within 1.3. At three sites in r²SCAN with a whole hole, a 3×3×3 mesh in place of the four k-points changed the cross-section by 1% on average, and moved the edge and peaks by at most 0.1 eV, though a faint peak can come or go. No larger cell was tried, and no second code has repeated a spectrum. Six measured peaks of crystalline β-Ga₂O₃, In₂O₃ and Mg(OH)₂ were compared with our nearest ones. On the scale that we had fixed beforehand, from the highest peaks of ZnO and MgO, r²SCAN's with a whole hole were 1.0 eV off on average, or 30% of the peaks' spacing, which misses our bar of 15%. That matched different peaks of MgO, so after seeing the spectra we set the scale here on ZnO alone. On it the miss is 0.5 eV (15%) with a whole hole in either functional, which is no fresh test. Half a hole does as well on the oxides, but gives no separate first peak in the hydroxide. The heights weren't checked, and we found no measured spectrum of a film like these or of a defect."], "members": [{"member": "cell 1, site 126, O 109 (InGaZn2)", "r²SCAN, whole hole": 532.29, "r²SCAN, half a hole": 532.17, "LAK, whole hole": 532.25}, {"note": "Its form relaxes to another structure in HSE06."}, {"member": "cell 1, site 98, O 98 (In4)", "note": "Its form relaxes to another structure in HSE06."}, {"note": "Its form is shallow in r²SCAN, and may ionise in a larger cell."}, {"note": "Its form is shallow in r²SCAN, and may ionise in a larger cell.", "r²SCAN, whole hole": 531.33, "LAK, whole hole": 531.31}, {"note": "Its form leaves a lasting rearrangement of the film."}, {"member": "cell 3, site 163, O 123 (In3)", "note": "Its form is shallow in r²SCAN, and may ionise in a larger cell.", "r²SCAN, whole hole": 530.93, "r²SCAN, half a hole": 530.67, "LAK, whole hole": 530.83}, {"member": "cell 4, site 133, O 100 (In3Zn)", "note": "Its form is shallow in r²SCAN, and may ionise in a larger cell.", "r²SCAN, whole hole": 530.68, "r²SCAN, half a hole": 530.38, "LAK, whole hole": 530.55}, {"member": "cell 4, site 98, O 102 (In2Ga)", "note": "Its form is shallow in r²SCAN, and may ionise in a larger cell.", "r²SCAN, whole hole": 532.17, "r²SCAN, half a hole": 531.95, "LAK, whole hole": 532.18}, {"note": "Its form leaves a lasting rearrangement of the film."}, {"member": "cell 6, site 170, O 127 (In3)", "note": "Its form is shallow in r²SCAN, and may ionise in a larger cell.", "r²SCAN, whole hole": 530.91, "r²SCAN, half a hole": 530.85, "LAK, whole hole": 530.87}, {"member": "cell 6, site 173, O 114 (In2Ga)", "r²SCAN, whole hole": 531.79, "r²SCAN, half a hole": 531.62, "LAK, whole hole": 531.76}, {"member": "cell 6, site 86, O 73 (In2Zn)"}, {"member": "cell 7, site 106, O 74 (In2GaZn)", "note": "Its form leaves a lasting rearrangement of the film.", "r²SCAN, whole hole": 532.18, "r²SCAN, half a hole": 532.01, "LAK, whole hole": 532.18}, {"member": "cell 7, site 130, O 138 (In4)", "r²SCAN, whole hole": 530.94, "r²SCAN, half a hole": 530.55, "LAK, whole hole": 530.91}, {"member": "cell 7, site 164, O 148 (InGa2Zn)", "note": "Its form lies over another that a wider search found at its site.", "r²SCAN, whole hole": 532.32, "r²SCAN, half a hole": 532.1, "LAK, whole hole": 532.28}, {"member": "cell 7, site 164, from a later search, O 148 (InGa2Zn)", "r²SCAN, whole hole": 532.39, "r²SCAN, half a hole": 532.2, "LAK, whole hole": 532.33}, {"r²SCAN, whole hole": 530.71, "r²SCAN, half a hole": 530.56, "LAK, whole hole": 530.66}]}, {"quantity": "the mean energy of the most changed O within 4 Å at charge 0, in eV", "methods_and_checks": ["Plane-wave PAW DFT in VASP 6.6.1, with the potentials In_d, Ga_d_GW, Zn, O and H, at 450 eV, in a periodic amorphous cell of about 72 metal atoms, made self-consistent at the one k-point (¼, ¼, ¼). Each run begins with a rough one in PBEsol, which in a charged cell gives a BRMIX warning, as it starts from neutral atoms. Every run is a single point at a structure that r²SCAN relaxed in our DFT code, in a cell that a learned potential had quenched. A defect's structure is a minimum from a search about one site. It needn't be the lowest there, nor its charge the stable one. The cell has one defect for about 100 O, and a uniform background cancels any charge. Its O are matched to the perfect film's by the least movement, which also names any vacant site, and a distance from the defect is from the nearest of that site and its H. The O K edge is the absorption of X-rays by one O's 1s electron, in the dipole approximation, as the mean of three polarisations. The cell is made self-consistent, without spin, with a whole 1s electron or half of one taken from that O and from the cell, in the meta-GGA r²SCAN or LAK. With that density held, the empty levels are found at four special k-points. A line's energy is its level, plus the cost in total energy of the whole hole in the same functional, plus one constant for each method, which puts crystalline ZnO's highest peak at 537.6 eV, the median of seven published spectra, which span 1.1 eV. Lines are Gaussians, 1 eV wide at half height, and there are no vibrations or excitations of a second electron. Everything is for 528 to 548 eV. The edge is where the cross-section first reaches 0.25 Mb, the mean energy is weighted by it, and a peak is a maximum that stands out by 3% of the highest. An initial-state shift is the depth of r²SCAN's 1s level with no hole, less the mean in the perfect cell. For that, the levels of the half of the atoms that lie furthest from the defect are aligned with the perfect cell's. The O is the hydroxyl's, or at a vacancy the one within 4 Å whose level the vacancy changes most, up or down. It's compared with the O at the same site of the perfect film. A film's spectrum would be the mean over all its O. In, Ga and Zn count as bonded to O within 2.65, 2.35 and 2.5 Å, and to H within 2.45, 2.2 and 2.25, and H to O within 1.3. At three sites in r²SCAN with a whole hole, a 3×3×3 mesh in place of the four k-points changed the cross-section by 1% on average, and moved the edge and peaks by at most 0.1 eV, though a faint peak can come or go. No larger cell was tried, and no second code has repeated a spectrum. Six measured peaks of crystalline β-Ga₂O₃, In₂O₃ and Mg(OH)₂ were compared with our nearest ones. On the scale that we had fixed beforehand, from the highest peaks of ZnO and MgO, r²SCAN's with a whole hole were 1.0 eV off on average, or 30% of the peaks' spacing, which misses our bar of 15%. That matched different peaks of MgO, so after seeing the spectra we set the scale here on ZnO alone. On it the miss is 0.5 eV (15%) with a whole hole in either functional, which is no fresh test. Half a hole does as well on the oxides, but gives no separate first peak in the hydroxide. The heights weren't checked, and we found no measured spectrum of a film like these or of a defect."], "members": [{"member": "cell 1, site 126, O 109 (InGaZn2)", "r²SCAN, whole hole": 538.43, "r²SCAN, half a hole": 538.7, "LAK, whole hole": 538.4}, {"note": "Its form relaxes to another structure in HSE06.", "r²SCAN, whole hole": 538.18, "r²SCAN, half a hole": 538.21, "LAK, whole hole": 538.17}, {"r²SCAN, whole hole": 538.1, "LAK, whole hole": 538.07}, {"member": "cell 1, site 98, O 98 (In4)", "note": "Its form relaxes to another structure in HSE06.", "r²SCAN, whole hole": 538.3, "r²SCAN, half a hole": 538.31, "LAK, whole hole": 538.27}, {"note": "Its form is shallow in r²SCAN, and may ionise in a larger cell."}, {"note": "Its form is shallow in r²SCAN, and may ionise in a larger cell.", "r²SCAN, whole hole": 538.62, "r²SCAN, half a hole": 538.8, "LAK, whole hole": 538.59}, {"r²SCAN, whole hole": 538.22, "r²SCAN, half a hole": 538.42, "LAK, whole hole": 538.21}, {"note": "Its form leaves a lasting rearrangement of the film.", "r²SCAN, whole hole": 538.14, "r²SCAN, half a hole": 538.13, "LAK, whole hole": 538.11}, {"member": "cell 3, site 163, O 123 (In3)", "note": "Its form is shallow in r²SCAN, and may ionise in a larger cell.", "r²SCAN, whole hole": 538.34, "LAK, whole hole": 538.31}, {"member": "cell 4, site 133, O 100 (In3Zn)", "note": "Its form is shallow in r²SCAN, and may ionise in a larger cell.", "r²SCAN, half a hole": 538.18}, {"r²SCAN, whole hole": 538.81, "LAK, whole hole": 538.78}, {"r²SCAN, whole hole": 538.6, "r²SCAN, half a hole": 538.73, "LAK, whole hole": 538.6}, {"member": "cell 4, site 98, O 102 (In2Ga)", "note": "Its form is shallow in r²SCAN, and may ionise in a larger cell.", "r²SCAN, whole hole": 538.56, "r²SCAN, half a hole": 538.72, "LAK, whole hole": 538.56}, {"note": "Its form leaves a lasting rearrangement of the film.", "r²SCAN, whole hole": 538.15, "r²SCAN, half a hole": 538.07, "LAK, whole hole": 538.09}, {"r²SCAN, whole hole": 538.48, "r²SCAN, half a hole": 538.63, "LAK, whole hole": 538.44}, {"r²SCAN, whole hole": 538.03, "r²SCAN, half a hole": 538.11, "LAK, whole hole": 538.04}, {"r²SCAN, whole hole": 538.43, "r²SCAN, half a hole": 538.53, "LAK, whole hole": 538.43}, {"member": "cell 6, site 170, O 127 (In3)", "note": "Its form is shallow in r²SCAN, and may ionise in a larger cell.", "r²SCAN, whole hole": 538.35, "r²SCAN, half a hole": 538.38, "LAK, whole hole": 538.32}, {"member": "cell 6, site 173, O 114 (In2Ga)", "r²SCAN, whole hole": 538.31, "r²SCAN, half a hole": 538.58, "LAK, whole hole": 538.3}, {"member": "cell 6, site 86, O 73 (In2Zn)", "r²SCAN, whole hole": 538.24, "LAK, whole hole": 538.18}, {"member": "cell 7, site 106, O 74 (In2GaZn)", "note": "Its form leaves a lasting rearrangement of the film.", "r²SCAN, whole hole": 538.57, "r²SCAN, half a hole": 538.79, "LAK, whole hole": 538.57}, {"member": "cell 7, site 130, O 138 (In4)", "r²SCAN, whole hole": 538.19, "LAK, whole hole": 538.18}, {"member": "cell 7, site 164, O 148 (InGa2Zn)", "note": "Its form lies over another that a wider search found at its site.", "r²SCAN, whole hole": 538.72, "r²SCAN, half a hole": 539.01, "LAK, whole hole": 538.7}, {"member": "cell 7, site 164, from a later search, O 148 (InGa2Zn)", "r²SCAN, whole hole": 538.57, "r²SCAN, half a hole": 538.9, "LAK, whole hole": 538.56}, {"r²SCAN, whole hole": 538.33, "r²SCAN, half a hole": 538.3, "LAK, whole hole": 538.28}]}, {"quantity": "the change from the perfect film in the edge of the most changed O within 4 Å at charge 0, in eV", "methods_and_checks": ["Plane-wave PAW DFT in VASP 6.6.1, with the potentials In_d, Ga_d_GW, Zn, O and H, at 450 eV, in a periodic amorphous cell of about 72 metal atoms, made self-consistent at the one k-point (¼, ¼, ¼). Each run begins with a rough one in PBEsol, which in a charged cell gives a BRMIX warning, as it starts from neutral atoms. Every run is a single point at a structure that r²SCAN relaxed in our DFT code, in a cell that a learned potential had quenched. A defect's structure is a minimum from a search about one site. It needn't be the lowest there, nor its charge the stable one. The cell has one defect for about 100 O, and a uniform background cancels any charge. Its O are matched to the perfect film's by the least movement, which also names any vacant site, and a distance from the defect is from the nearest of that site and its H. The O K edge is the absorption of X-rays by one O's 1s electron, in the dipole approximation, as the mean of three polarisations. The cell is made self-consistent, without spin, with a whole 1s electron or half of one taken from that O and from the cell, in the meta-GGA r²SCAN or LAK. With that density held, the empty levels are found at four special k-points. A line's energy is its level, plus the cost in total energy of the whole hole in the same functional, plus one constant for each method, which puts crystalline ZnO's highest peak at 537.6 eV, the median of seven published spectra, which span 1.1 eV. Lines are Gaussians, 1 eV wide at half height, and there are no vibrations or excitations of a second electron. Everything is for 528 to 548 eV. The edge is where the cross-section first reaches 0.25 Mb, the mean energy is weighted by it, and a peak is a maximum that stands out by 3% of the highest. An initial-state shift is the depth of r²SCAN's 1s level with no hole, less the mean in the perfect cell. For that, the levels of the half of the atoms that lie furthest from the defect are aligned with the perfect cell's. The O is the hydroxyl's, or at a vacancy the one within 4 Å whose level the vacancy changes most, up or down. It's compared with the O at the same site of the perfect film. A film's spectrum would be the mean over all its O. In, Ga and Zn count as bonded to O within 2.65, 2.35 and 2.5 Å, and to H within 2.45, 2.2 and 2.25, and H to O within 1.3. At three sites in r²SCAN with a whole hole, a 3×3×3 mesh in place of the four k-points changed the cross-section by 1% on average, and moved the edge and peaks by at most 0.1 eV, though a faint peak can come or go. No larger cell was tried, and no second code has repeated a spectrum. Six measured peaks of crystalline β-Ga₂O₃, In₂O₃ and Mg(OH)₂ were compared with our nearest ones. On the scale that we had fixed beforehand, from the highest peaks of ZnO and MgO, r²SCAN's with a whole hole were 1.0 eV off on average, or 30% of the peaks' spacing, which misses our bar of 15%. That matched different peaks of MgO, so after seeing the spectra we set the scale here on ZnO alone. On it the miss is 0.5 eV (15%) with a whole hole in either functional, which is no fresh test. Half a hole does as well on the oxides, but gives no separate first peak in the hydroxide. The heights weren't checked, and we found no measured spectrum of a film like these or of a defect."], "members": [{"member": "cell 1, site 126, O 109 (InGaZn2)", "r²SCAN, whole hole": 0.04, "r²SCAN, half a hole": -0.15, "LAK, whole hole": 0.02}, {"note": "Its form relaxes to another structure in HSE06.", "r²SCAN, whole hole": -0.23}, {"r²SCAN, whole hole": 0.18, "r²SCAN, half a hole": 0.2, "LAK, whole hole": 0.17}, {"member": "cell 1, site 98, O 98 (In4)", "note": "Its form relaxes to another structure in HSE06.", "r²SCAN, whole hole": -0.39, "r²SCAN, half a hole": -0.49, "LAK, whole hole": -0.38}, {"note": "Its form is shallow in r²SCAN, and may ionise in a larger cell.", "r²SCAN, whole hole": 0.06, "r²SCAN, half a hole": -0.01, "LAK, whole hole": 0.03}, {"note": "Its form is shallow in r²SCAN, and may ionise in a larger cell.", "r²SCAN, whole hole": -0.18, "r²SCAN, half a hole": -0.38, "LAK, whole hole": -0.17}, {"r²SCAN, whole hole": -0.34, "r²SCAN, half a hole": -0.5, "LAK, whole hole": -0.36}, {"note": "Its form leaves a lasting rearrangement of the film.", "r²SCAN, whole hole": -0.13, "r²SCAN, half a hole": -0.12, "LAK, whole hole": -0.17}, {"member": "cell 3, site 163, O 123 (In3)", "note": "Its form is shallow in r²SCAN, and may ionise in a larger cell.", "r²SCAN, whole hole": -0.17, "r²SCAN, half a hole": -0.34}, {"member": "cell 4, site 133, O 100 (In3Zn)", "note": "Its form is shallow in r²SCAN, and may ionise in a larger cell.", "r²SCAN, whole hole": -0.73, "r²SCAN, half a hole": -0.87, "LAK, whole hole": -0.78}, {"r²SCAN, whole hole": -0.23, "r²SCAN, half a hole": -0.4}, {"r²SCAN, whole hole": -0.57, "r²SCAN, half a hole": -0.72, "LAK, whole hole": -0.63}, {"member": "cell 4, site 98, O 102 (In2Ga)", "note": "Its form is shallow in r²SCAN, and may ionise in a larger cell.", "r²SCAN, whole hole": -0.13, "LAK, whole hole": -0.14}, {"note": "Its form leaves a lasting rearrangement of the film.", "r²SCAN, whole hole": -0.8, "r²SCAN, half a hole": -1.04, "LAK, whole hole": -0.8}, {"r²SCAN, whole hole": -0.3, "r²SCAN, half a hole": -0.4, "LAK, whole hole": -0.26}, {"r²SCAN, whole hole": -0.89, "r²SCAN, half a hole": -1.22, "LAK, whole hole": -0.88}, {"r²SCAN, whole hole": -0.23, "r²SCAN, half a hole": -0.35}, {"member": "cell 6, site 170, O 127 (In3)", "note": "Its form is shallow in r²SCAN, and may ionise in a larger cell.", "r²SCAN, whole hole": -0.02, "r²SCAN, half a hole": -0.1, "LAK, whole hole": 0.0}, {"member": "cell 6, site 173, O 114 (In2Ga)", "r²SCAN, whole hole": -0.11, "LAK, whole hole": -0.1}, {"member": "cell 6, site 86, O 73 (In2Zn)", "r²SCAN, whole hole": -0.82, "r²SCAN, half a hole": -0.94, "LAK, whole hole": -0.8}, {"member": "cell 7, site 106, O 74 (In2GaZn)", "note": "Its form leaves a lasting rearrangement of the film.", "r²SCAN, whole hole": 0.5, "r²SCAN, half a hole": 0.43, "LAK, whole hole": 0.54}, {"member": "cell 7, site 130, O 138 (In4)", "r²SCAN, whole hole": -0.62, "r²SCAN, half a hole": -0.84, "LAK, whole hole": -0.64}, {"member": "cell 7, site 164, O 148 (InGa2Zn)", "note": "Its form lies over another that a wider search found at its site.", "r²SCAN, whole hole": -0.41, "r²SCAN, half a hole": -0.66, "LAK, whole hole": -0.41}, {"member": "cell 7, site 164, from a later search, O 148 (InGa2Zn)", "r²SCAN, whole hole": -0.35, "r²SCAN, half a hole": -0.56}, {"r²SCAN, whole hole": -0.52, "r²SCAN, half a hole": -0.57, "LAK, whole hole": -0.54}]}, {"quantity": "the change from the perfect film in the mean energy of the most changed O within 4 Å at charge 0, in eV", "methods_and_checks": ["Plane-wave PAW DFT in VASP 6.6.1, with the potentials In_d, Ga_d_GW, Zn, O and H, at 450 eV, in a periodic amorphous cell of about 72 metal atoms, made self-consistent at the one k-point (¼, ¼, ¼). Each run begins with a rough one in PBEsol, which in a charged cell gives a BRMIX warning, as it starts from neutral atoms. Every run is a single point at a structure that r²SCAN relaxed in our DFT code, in a cell that a learned potential had quenched. A defect's structure is a minimum from a search about one site. It needn't be the lowest there, nor its charge the stable one. The cell has one defect for about 100 O, and a uniform background cancels any charge. Its O are matched to the perfect film's by the least movement, which also names any vacant site, and a distance from the defect is from the nearest of that site and its H. The O K edge is the absorption of X-rays by one O's 1s electron, in the dipole approximation, as the mean of three polarisations. The cell is made self-consistent, without spin, with a whole 1s electron or half of one taken from that O and from the cell, in the meta-GGA r²SCAN or LAK. With that density held, the empty levels are found at four special k-points. A line's energy is its level, plus the cost in total energy of the whole hole in the same functional, plus one constant for each method, which puts crystalline ZnO's highest peak at 537.6 eV, the median of seven published spectra, which span 1.1 eV. Lines are Gaussians, 1 eV wide at half height, and there are no vibrations or excitations of a second electron. Everything is for 528 to 548 eV. The edge is where the cross-section first reaches 0.25 Mb, the mean energy is weighted by it, and a peak is a maximum that stands out by 3% of the highest. An initial-state shift is the depth of r²SCAN's 1s level with no hole, less the mean in the perfect cell. For that, the levels of the half of the atoms that lie furthest from the defect are aligned with the perfect cell's. The O is the hydroxyl's, or at a vacancy the one within 4 Å whose level the vacancy changes most, up or down. It's compared with the O at the same site of the perfect film. A film's spectrum would be the mean over all its O. In, Ga and Zn count as bonded to O within 2.65, 2.35 and 2.5 Å, and to H within 2.45, 2.2 and 2.25, and H to O within 1.3. At three sites in r²SCAN with a whole hole, a 3×3×3 mesh in place of the four k-points changed the cross-section by 1% on average, and moved the edge and peaks by at most 0.1 eV, though a faint peak can come or go. No larger cell was tried, and no second code has repeated a spectrum. Six measured peaks of crystalline β-Ga₂O₃, In₂O₃ and Mg(OH)₂ were compared with our nearest ones. On the scale that we had fixed beforehand, from the highest peaks of ZnO and MgO, r²SCAN's with a whole hole were 1.0 eV off on average, or 30% of the peaks' spacing, which misses our bar of 15%. That matched different peaks of MgO, so after seeing the spectra we set the scale here on ZnO alone. On it the miss is 0.5 eV (15%) with a whole hole in either functional, which is no fresh test. Half a hole does as well on the oxides, but gives no separate first peak in the hydroxide. The heights weren't checked, and we found no measured spectrum of a film like these or of a defect."], "members": [{"member": "cell 1, site 126, O 109 (InGaZn2)", "r²SCAN, whole hole": 0.17, "r²SCAN, half a hole": 0.07, "LAK, whole hole": 0.18}, {"note": "Its form relaxes to another structure in HSE06.", "r²SCAN, whole hole": -0.08, "r²SCAN, half a hole": -0.18, "LAK, whole hole": -0.07}, {"r²SCAN, half a hole": -0.38, "LAK, whole hole": -0.29}, {"member": "cell 1, site 98, O 98 (In4)", "note": "Its form relaxes to another structure in HSE06.", "r²SCAN, whole hole": -0.23}, {"note": "Its form is shallow in r²SCAN, and may ionise in a larger cell."}, {"note": "Its form is shallow in r²SCAN, and may ionise in a larger cell.", "r²SCAN, half a hole": -0.12}, {"r²SCAN, whole hole": -0.36, "r²SCAN, half a hole": -0.47, "LAK, whole hole": -0.35}, {"note": "Its form leaves a lasting rearrangement of the film.", "r²SCAN, half a hole": -0.42, "LAK, whole hole": -0.29}, {"member": "cell 3, site 163, O 123 (In3)", "note": "Its form is shallow in r²SCAN, and may ionise in a larger cell.", "r²SCAN, half a hole": -0.34}, {"member": "cell 4, site 133, O 100 (In3Zn)", "note": "Its form is shallow in r²SCAN, and may ionise in a larger cell.", "r²SCAN, whole hole": 0.01, "LAK, whole hole": -0.01}, {"r²SCAN, whole hole": 0.07, "r²SCAN, half a hole": -0.02, "LAK, whole hole": 0.08}, {"r²SCAN, whole hole": 0.18, "r²SCAN, half a hole": 0.06, "LAK, whole hole": 0.18}, {"member": "cell 4, site 98, O 102 (In2Ga)", "note": "Its form is shallow in r²SCAN, and may ionise in a larger cell.", "r²SCAN, whole hole": 0.09, "r²SCAN, half a hole": -0.02, "LAK, whole hole": 0.09}, {"note": "Its form leaves a lasting rearrangement of the film.", "r²SCAN, whole hole": -0.14, "LAK, whole hole": -0.15}, {"r²SCAN, whole hole": -0.25, "r²SCAN, half a hole": -0.34}, {"r²SCAN, whole hole": -0.06, "LAK, whole hole": -0.06}, {"r²SCAN, whole hole": -0.01, "r²SCAN, half a hole": -0.14, "LAK, whole hole": -0.01}, {"member": "cell 6, site 170, O 127 (In3)", "note": "Its form is shallow in r²SCAN, and may ionise in a larger cell.", "r²SCAN, whole hole": -0.18, "LAK, whole hole": -0.17}, {"member": "cell 6, site 173, O 114 (In2Ga)", "r²SCAN, whole hole": -0.26, "r²SCAN, half a hole": -0.33, "LAK, whole hole": -0.25}, {"member": "cell 6, site 86, O 73 (In2Zn)", "r²SCAN, half a hole": 0.14, "LAK, whole hole": 0.29}, {"member": "cell 7, site 106, O 74 (In2GaZn)", "note": "Its form leaves a lasting rearrangement of the film.", "r²SCAN, whole hole": 0.13, "r²SCAN, half a hole": 0.1, "LAK, whole hole": 0.17}, {"member": "cell 7, site 130, O 138 (In4)", "r²SCAN, whole hole": -0.33, "LAK, whole hole": -0.35}, {"member": "cell 7, site 164, O 148 (InGa2Zn)", "note": "Its form lies over another that a wider search found at its site.", "r²SCAN, whole hole": -0.07, "LAK, whole hole": -0.08}, {"member": "cell 7, site 164, from a later search, O 148 (InGa2Zn)", "r²SCAN, half a hole": -0.3}, {"r²SCAN, whole hole": -0.05, "r²SCAN, half a hole": -0.17, "LAK, whole hole": -0.04}]}, {"quantity": "the edge of the most changed O within 4 Å at charge +2, in eV", "methods_and_checks": ["Plane-wave PAW DFT in VASP 6.6.1, with the potentials In_d, Ga_d_GW, Zn, O and H, at 450 eV, in a periodic amorphous cell of about 72 metal atoms, made self-consistent at the one k-point (¼, ¼, ¼). Each run begins with a rough one in PBEsol, which in a charged cell gives a BRMIX warning, as it starts from neutral atoms. Every run is a single point at a structure that r²SCAN relaxed in our DFT code, in a cell that a learned potential had quenched. A defect's structure is a minimum from a search about one site. It needn't be the lowest there, nor its charge the stable one. The cell has one defect for about 100 O, and a uniform background cancels any charge. Its O are matched to the perfect film's by the least movement, which also names any vacant site, and a distance from the defect is from the nearest of that site and its H. The O K edge is the absorption of X-rays by one O's 1s electron, in the dipole approximation, as the mean of three polarisations. The cell is made self-consistent, without spin, with a whole 1s electron or half of one taken from that O and from the cell, in the meta-GGA r²SCAN or LAK. With that density held, the empty levels are found at four special k-points. A line's energy is its level, plus the cost in total energy of the whole hole in the same functional, plus one constant for each method, which puts crystalline ZnO's highest peak at 537.6 eV, the median of seven published spectra, which span 1.1 eV. Lines are Gaussians, 1 eV wide at half height, and there are no vibrations or excitations of a second electron. Everything is for 528 to 548 eV. The edge is where the cross-section first reaches 0.25 Mb, the mean energy is weighted by it, and a peak is a maximum that stands out by 3% of the highest. An initial-state shift is the depth of r²SCAN's 1s level with no hole, less the mean in the perfect cell. For that, the levels of the half of the atoms that lie furthest from the defect are aligned with the perfect cell's. The O is the hydroxyl's, or at a vacancy the one within 4 Å whose level the vacancy changes most, up or down. It's compared with the O at the same site of the perfect film. A film's spectrum would be the mean over all its O. The initial-state shifts aren't corrected for the charged defect's periodic images or background. In, Ga and Zn count as bonded to O within 2.65, 2.35 and 2.5 Å, and to H within 2.45, 2.2 and 2.25, and H to O within 1.3. At three sites in r²SCAN with a whole hole, a 3×3×3 mesh in place of the four k-points changed the cross-section by 1% on average, and moved the edge and peaks by at most 0.1 eV, though a faint peak can come or go. No larger cell was tried, and no second code has repeated a spectrum. Six measured peaks of crystalline β-Ga₂O₃, In₂O₃ and Mg(OH)₂ were compared with our nearest ones. On the scale that we had fixed beforehand, from the highest peaks of ZnO and MgO, r²SCAN's with a whole hole were 1.0 eV off on average, or 30% of the peaks' spacing, which misses our bar of 15%. That matched different peaks of MgO, so after seeing the spectra we set the scale here on ZnO alone. On it the miss is 0.5 eV (15%) with a whole hole in either functional, which is no fresh test. Half a hole does as well on the oxides, but gives no separate first peak in the hydroxide. The heights weren't checked, and we found no measured spectrum of a film like these or of a defect."], "members": [{"member": "cell 1, site 126, O 109 (InGaZn2)", "note": "Its form leaves a lasting rearrangement of the film.", "LAK, whole hole": 531.97}, {"note": "Its form leaves a lasting rearrangement of the film. Its form lies over another that a wider search found at its site.", "r²SCAN, whole hole": 531.49, "LAK, whole hole": 531.39}, {"r²SCAN, whole hole": 532.61, "r²SCAN, half a hole": 532.45, "LAK, whole hole": 532.58}, {"r²SCAN, half a hole": 531.15, "LAK, whole hole": 531.07}, {"member": "cell 1, site 98, O 105 (In3)", "note": "Its form leaves a lasting rearrangement of the film.", "r²SCAN, half a hole": 530.98, "LAK, whole hole": 531.04}, {"member": "cell 2, site 130, O 95 (In4)", "note": "Its form leaves a lasting rearrangement of the film."}, {"note": "Its form leaves a lasting rearrangement of the film. Its form lies over another that a wider search found at its site.", "r²SCAN, whole hole": 531.81, "r²SCAN, half a hole": 531.59, "LAK, whole hole": 531.73}, {"note": "Its form leaves a lasting rearrangement of the film.", "r²SCAN, whole hole": 531.34, "LAK, whole hole": 531.29}, {"r²SCAN, whole hole": 531.86, "r²SCAN, half a hole": 531.81, "LAK, whole hole": 531.8}, {"member": "cell 2, site 171, O 93 (In3Ga)", "r²SCAN, whole hole": 531.73, "r²SCAN, half a hole": 531.51}, {"member": "cell 3, site 163, O 123 (In3)", "r²SCAN, whole hole": 531.1, "r²SCAN, half a hole": 530.92}, {"r²SCAN, whole hole": 530.72, "r²SCAN, half a hole": 530.52, "LAK, whole hole": 530.61}, {"member": "cell 3, site 166, O 121 (In2GaZn)", "note": "Its form leaves a lasting rearrangement of the film.", "r²SCAN, whole hole": 532.31, "r²SCAN, half a hole": 532.22, "LAK, whole hole": 532.25}, {"member": "cell 3, site 84, O 146 (In2Ga)", "note": "Its form leaves a lasting rearrangement of the film.", "r²SCAN, whole hole": 531.39, "r²SCAN, half a hole": 531.31}, {"member": "cell 4, site 133, O 78 (InGaZn)", "r²SCAN, whole hole": 531.06, "r²SCAN, half a hole": 530.79, "LAK, whole hole": 531.02}, {"r²SCAN, whole hole": 530.23, "r²SCAN, half a hole": 530.2, "LAK, whole hole": 530.02}, {"note": "Its form leaves a lasting rearrangement of the film."}, {"r²SCAN, whole hole": 532.08, "r²SCAN, half a hole": 531.95, "LAK, whole hole": 532.04}, {"r²SCAN, whole hole": 530.91, "r²SCAN, half a hole": 530.72, "LAK, whole hole": 530.83}, {"r²SCAN, half a hole": 532.02, "LAK, whole hole": 531.96}, {"member": "cell 5, site 157, O 126 (In2GaZn)", "r²SCAN, whole hole": 531.78, "r²SCAN, half a hole": 531.62, "LAK, whole hole": 531.68}, {"note": "Its form lies over another that a wider search found at its site.", "r²SCAN, whole hole": 531.57, "LAK, whole hole": 531.41}, {"note": "Its form leaves a lasting rearrangement of the film.", "r²SCAN, whole hole": 531.46, "LAK, whole hole": 531.48}, {"member": "cell 6, site 170, O 127 (In3)", "r²SCAN, half a hole": 530.78, "LAK, whole hole": 530.79}, {"member": "cell 6, site 173, O 114 (In2Ga)", "r²SCAN, whole hole": 531.76, "r²SCAN, half a hole": 531.72}, {"note": "Its form leaves a lasting rearrangement of the film."}, {"note": "Its form leaves a lasting rearrangement of the film.", "r²SCAN, whole hole": 531.33}, {"member": "cell 7, site 130, O 75 (In2Zn)", "note": "Its form leaves a lasting rearrangement of the film. Its form lies over another that a wider search found at its site.", "r²SCAN, whole hole": 531.19}, {"member": "cell 7, site 130, from a later search, O 138 (In4)", "LAK, whole hole": 531.78}, {"member": "cell 7, site 164, O 89 (InGaZn)", "note": "Its form leaves a lasting rearrangement of the film. Its form lies over another that a wider search found at its site.", "r²SCAN, whole hole": 531.83, "LAK, whole hole": 531.79}, {"r²SCAN, half a hole": 530.97, "LAK, whole hole": 531.26}]}, {"quantity": "the mean energy of the most changed O within 4 Å at charge +2, in eV", "methods_and_checks": ["Plane-wave PAW DFT in VASP 6.6.1, with the potentials In_d, Ga_d_GW, Zn, O and H, at 450 eV, in a periodic amorphous cell of about 72 metal atoms, made self-consistent at the one k-point (¼, ¼, ¼). Each run begins with a rough one in PBEsol, which in a charged cell gives a BRMIX warning, as it starts from neutral atoms. Every run is a single point at a structure that r²SCAN relaxed in our DFT code, in a cell that a learned potential had quenched. A defect's structure is a minimum from a search about one site. It needn't be the lowest there, nor its charge the stable one. The cell has one defect for about 100 O, and a uniform background cancels any charge. Its O are matched to the perfect film's by the least movement, which also names any vacant site, and a distance from the defect is from the nearest of that site and its H. The O K edge is the absorption of X-rays by one O's 1s electron, in the dipole approximation, as the mean of three polarisations. The cell is made self-consistent, without spin, with a whole 1s electron or half of one taken from that O and from the cell, in the meta-GGA r²SCAN or LAK. With that density held, the empty levels are found at four special k-points. A line's energy is its level, plus the cost in total energy of the whole hole in the same functional, plus one constant for each method, which puts crystalline ZnO's highest peak at 537.6 eV, the median of seven published spectra, which span 1.1 eV. Lines are Gaussians, 1 eV wide at half height, and there are no vibrations or excitations of a second electron. Everything is for 528 to 548 eV. The edge is where the cross-section first reaches 0.25 Mb, the mean energy is weighted by it, and a peak is a maximum that stands out by 3% of the highest. An initial-state shift is the depth of r²SCAN's 1s level with no hole, less the mean in the perfect cell. For that, the levels of the half of the atoms that lie furthest from the defect are aligned with the perfect cell's. The O is the hydroxyl's, or at a vacancy the one within 4 Å whose level the vacancy changes most, up or down. It's compared with the O at the same site of the perfect film. A film's spectrum would be the mean over all its O. The initial-state shifts aren't corrected for the charged defect's periodic images or background. In, Ga and Zn count as bonded to O within 2.65, 2.35 and 2.5 Å, and to H within 2.45, 2.2 and 2.25, and H to O within 1.3. At three sites in r²SCAN with a whole hole, a 3×3×3 mesh in place of the four k-points changed the cross-section by 1% on average, and moved the edge and peaks by at most 0.1 eV, though a faint peak can come or go. No larger cell was tried, and no second code has repeated a spectrum. Six measured peaks of crystalline β-Ga₂O₃, In₂O₃ and Mg(OH)₂ were compared with our nearest ones. On the scale that we had fixed beforehand, from the highest peaks of ZnO and MgO, r²SCAN's with a whole hole were 1.0 eV off on average, or 30% of the peaks' spacing, which misses our bar of 15%. That matched different peaks of MgO, so after seeing the spectra we set the scale here on ZnO alone. On it the miss is 0.5 eV (15%) with a whole hole in either functional, which is no fresh test. Half a hole does as well on the oxides, but gives no separate first peak in the hydroxide. The heights weren't checked, and we found no measured spectrum of a film like these or of a defect."], "members": [{"member": "cell 1, site 126, O 109 (InGaZn2)", "note": "Its form leaves a lasting rearrangement of the film.", "r²SCAN, whole hole": 538.29, "r²SCAN, half a hole": 538.53, "LAK, whole hole": 538.26}, {"note": "Its form leaves a lasting rearrangement of the film. Its form lies over another that a wider search found at its site.", "r²SCAN, whole hole": 538.16, "r²SCAN, half a hole": 538.2, "LAK, whole hole": 538.13}, {"r²SCAN, whole hole": 538.62, "r²SCAN, half a hole": 539.01, "LAK, whole hole": 538.61}, {"r²SCAN, whole hole": 538.58, "r²SCAN, half a hole": 538.68, "LAK, whole hole": 538.53}, {"member": "cell 1, site 98, O 105 (In3)", "note": "Its form leaves a lasting rearrangement of the film.", "r²SCAN, whole hole": 538.0, "r²SCAN, half a hole": 538.04, "LAK, whole hole": 537.93}, {"member": "cell 2, site 130, O 95 (In4)", "note": "Its form leaves a lasting rearrangement of the film.", "r²SCAN, whole hole": 538.24, "r²SCAN, half a hole": 538.28}, {"note": "Its form leaves a lasting rearrangement of the film. Its form lies over another that a wider search found at its site.", "r²SCAN, half a hole": 538.7, "LAK, whole hole": 538.48}, {"note": "Its form leaves a lasting rearrangement of the film.", "r²SCAN, whole hole": 537.95, "r²SCAN, half a hole": 537.96, "LAK, whole hole": 537.95}, {"r²SCAN, whole hole": 538.16, "r²SCAN, half a hole": 538.32, "LAK, whole hole": 538.11}, {"member": "cell 2, site 171, O 93 (In3Ga)", "r²SCAN, whole hole": 538.45, "r²SCAN, half a hole": 538.53, "LAK, whole hole": 538.43}, {"member": "cell 3, site 163, O 123 (In3)", "r²SCAN, whole hole": 538.39, "r²SCAN, half a hole": 538.37, "LAK, whole hole": 538.35}, {"r²SCAN, whole hole": 538.11, "LAK, whole hole": 538.09}, {"member": "cell 3, site 166, O 121 (In2GaZn)", "note": "Its form leaves a lasting rearrangement of the film.", "r²SCAN, whole hole": 538.77, "LAK, whole hole": 538.75}, {"member": "cell 3, site 84, O 146 (In2Ga)", "note": "Its form leaves a lasting rearrangement of the film.", "r²SCAN, whole hole": 538.21, "r²SCAN, half a hole": 538.45, "LAK, whole hole": 538.17}, {"member": "cell 4, site 133, O 78 (InGaZn)", "r²SCAN, whole hole": 538.95, "r²SCAN, half a hole": 539.17, "LAK, whole hole": 538.89}, {"r²SCAN, whole hole": 538.1, "r²SCAN, half a hole": 538.11, "LAK, whole hole": 538.05}, {"note": "Its form leaves a lasting rearrangement of the film."}, {"r²SCAN, half a hole": 538.89}, {"r²SCAN, whole hole": 537.92, "r²SCAN, half a hole": 537.91, "LAK, whole hole": 537.91}, {"r²SCAN, whole hole": 538.42, "r²SCAN, half a hole": 538.62, "LAK, whole hole": 538.35}, {"member": "cell 5, site 157, O 126 (In2GaZn)", "r²SCAN, whole hole": 538.4, "r²SCAN, half a hole": 538.62, "LAK, whole hole": 538.34}, {"note": "Its form lies over another that a wider search found at its site.", "r²SCAN, whole hole": 538.42, "r²SCAN, half a hole": 538.58, "LAK, whole hole": 538.37}, {"note": "Its form leaves a lasting rearrangement of the film.", "r²SCAN, whole hole": 537.85, "r²SCAN, half a hole": 537.98, "LAK, whole hole": 537.84}, {"member": "cell 6, site 170, O 127 (In3)", "r²SCAN, half a hole": 538.28, "LAK, whole hole": 538.17}, {"member": "cell 6, site 173, O 114 (In2Ga)", "r²SCAN, whole hole": 538.38, "r²SCAN, half a hole": 538.67, "LAK, whole hole": 538.36}, {"note": "Its form leaves a lasting rearrangement of the film."}, {"note": "Its form leaves a lasting rearrangement of the film.", "r²SCAN, whole hole": 537.89, "r²SCAN, half a hole": 538.01, "LAK, whole hole": 537.87}, {"member": "cell 7, site 130, O 75 (In2Zn)", "note": "Its form leaves a lasting rearrangement of the film. Its form lies over another that a wider search found at its site.", "r²SCAN, whole hole": 538.43, "r²SCAN, half a hole": 538.59, "LAK, whole hole": 538.42}, {"member": "cell 7, site 130, from a later search, O 138 (In4)", "r²SCAN, whole hole": 538.34, "r²SCAN, half a hole": 538.42, "LAK, whole hole": 538.32}, {"member": "cell 7, site 164, O 89 (InGaZn)", "note": "Its form leaves a lasting rearrangement of the film. Its form lies over another that a wider search found at its site.", "r²SCAN, half a hole": 538.51, "LAK, whole hole": 538.17}, {"r²SCAN, whole hole": 538.13, "r²SCAN, half a hole": 538.13, "LAK, whole hole": 538.12}]}, {"quantity": "the change from the perfect film in the edge of the most changed O within 4 Å at charge +2, in eV", "methods_and_checks": ["Plane-wave PAW DFT in VASP 6.6.1, with the potentials In_d, Ga_d_GW, Zn, O and H, at 450 eV, in a periodic amorphous cell of about 72 metal atoms, made self-consistent at the one k-point (¼, ¼, ¼). Each run begins with a rough one in PBEsol, which in a charged cell gives a BRMIX warning, as it starts from neutral atoms. Every run is a single point at a structure that r²SCAN relaxed in our DFT code, in a cell that a learned potential had quenched. A defect's structure is a minimum from a search about one site. It needn't be the lowest there, nor its charge the stable one. The cell has one defect for about 100 O, and a uniform background cancels any charge. Its O are matched to the perfect film's by the least movement, which also names any vacant site, and a distance from the defect is from the nearest of that site and its H. The O K edge is the absorption of X-rays by one O's 1s electron, in the dipole approximation, as the mean of three polarisations. The cell is made self-consistent, without spin, with a whole 1s electron or half of one taken from that O and from the cell, in the meta-GGA r²SCAN or LAK. With that density held, the empty levels are found at four special k-points. A line's energy is its level, plus the cost in total energy of the whole hole in the same functional, plus one constant for each method, which puts crystalline ZnO's highest peak at 537.6 eV, the median of seven published spectra, which span 1.1 eV. Lines are Gaussians, 1 eV wide at half height, and there are no vibrations or excitations of a second electron. Everything is for 528 to 548 eV. The edge is where the cross-section first reaches 0.25 Mb, the mean energy is weighted by it, and a peak is a maximum that stands out by 3% of the highest. An initial-state shift is the depth of r²SCAN's 1s level with no hole, less the mean in the perfect cell. For that, the levels of the half of the atoms that lie furthest from the defect are aligned with the perfect cell's. The O is the hydroxyl's, or at a vacancy the one within 4 Å whose level the vacancy changes most, up or down. It's compared with the O at the same site of the perfect film. A film's spectrum would be the mean over all its O. The initial-state shifts aren't corrected for the charged defect's periodic images or background. In, Ga and Zn count as bonded to O within 2.65, 2.35 and 2.5 Å, and to H within 2.45, 2.2 and 2.25, and H to O within 1.3. At three sites in r²SCAN with a whole hole, a 3×3×3 mesh in place of the four k-points changed the cross-section by 1% on average, and moved the edge and peaks by at most 0.1 eV, though a faint peak can come or go. No larger cell was tried, and no second code has repeated a spectrum. Six measured peaks of crystalline β-Ga₂O₃, In₂O₃ and Mg(OH)₂ were compared with our nearest ones. On the scale that we had fixed beforehand, from the highest peaks of ZnO and MgO, r²SCAN's with a whole hole were 1.0 eV off on average, or 30% of the peaks' spacing, which misses our bar of 15%. That matched different peaks of MgO, so after seeing the spectra we set the scale here on ZnO alone. On it the miss is 0.5 eV (15%) with a whole hole in either functional, which is no fresh test. Half a hole does as well on the oxides, but gives no separate first peak in the hydroxide. The heights weren't checked, and we found no measured spectrum of a film like these or of a defect."], "members": [{"member": "cell 1, site 126, O 109 (InGaZn2)", "note": "Its form leaves a lasting rearrangement of the film.", "r²SCAN, whole hole": -0.17}, {"note": "Its form leaves a lasting rearrangement of the film. Its form lies over another that a wider search found at its site.", "r²SCAN, whole hole": 0.13, "r²SCAN, half a hole": 0.12, "LAK, whole hole": 0.08}, {"r²SCAN, half a hole": -0.56, "LAK, whole hole": -0.43}, {"r²SCAN, whole hole": -0.5, "r²SCAN, half a hole": -0.45, "LAK, whole hole": -0.49}, {"member": "cell 1, site 98, O 105 (In3)", "note": "Its form leaves a lasting rearrangement of the film.", "r²SCAN, whole hole": 0.01, "r²SCAN, half a hole": 0.09, "LAK, whole hole": 0.03}, {"member": "cell 2, site 130, O 95 (In4)", "note": "Its form leaves a lasting rearrangement of the film.", "r²SCAN, whole hole": -0.21, "r²SCAN, half a hole": -0.36}, {"note": "Its form leaves a lasting rearrangement of the film. Its form lies over another that a wider search found at its site.", "r²SCAN, whole hole": -0.07, "LAK, whole hole": -0.08}, {"note": "Its form leaves a lasting rearrangement of the film.", "r²SCAN, whole hole": -0.4, "r²SCAN, half a hole": -0.47, "LAK, whole hole": -0.43}, {"r²SCAN, whole hole": -0.2, "r²SCAN, half a hole": -0.12}, {"member": "cell 2, site 171, O 93 (In3Ga)", "r²SCAN, whole hole": -0.42, "r²SCAN, half a hole": -0.68}, {"member": "cell 3, site 163, O 123 (In3)", "r²SCAN, whole hole": 0.0, "r²SCAN, half a hole": -0.09, "LAK, whole hole": -0.02}, {"r²SCAN, whole hole": -0.53, "r²SCAN, half a hole": -0.62, "LAK, whole hole": -0.63}, {"member": "cell 3, site 166, O 121 (In2GaZn)", "note": "Its form leaves a lasting rearrangement of the film.", "r²SCAN, whole hole": 0.4, "r²SCAN, half a hole": 0.36, "LAK, whole hole": 0.39}, {"member": "cell 3, site 84, O 146 (In2Ga)", "note": "Its form leaves a lasting rearrangement of the film.", "r²SCAN, whole hole": -0.58, "r²SCAN, half a hole": -0.64, "LAK, whole hole": -0.61}, {"member": "cell 4, site 133, O 78 (InGaZn)", "r²SCAN, whole hole": -0.7, "r²SCAN, half a hole": -0.82, "LAK, whole hole": -0.65}, {"r²SCAN, whole hole": -1.38, "r²SCAN, half a hole": -1.23, "LAK, whole hole": -1.53}, {"note": "Its form leaves a lasting rearrangement of the film.", "r²SCAN, whole hole": -0.09}, {"r²SCAN, whole hole": 0.0, "r²SCAN, half a hole": 0.01, "LAK, whole hole": 0.01}, {"r²SCAN, whole hole": 0.11, "r²SCAN, half a hole": 0.08, "LAK, whole hole": 0.1}, {"member": "cell 5, site 157, O 126 (In2GaZn)", "r²SCAN, whole hole": 0.09, "r²SCAN, half a hole": 0.1, "LAK, whole hole": 0.06}, {"note": "Its form lies over another that a wider search found at its site.", "r²SCAN, whole hole": 0.11, "r²SCAN, half a hole": 0.1, "LAK, whole hole": 0.02}, {"note": "Its form leaves a lasting rearrangement of the film.", "r²SCAN, whole hole": -0.48, "r²SCAN, half a hole": -0.75, "LAK, whole hole": -0.52}, {"member": "cell 6, site 170, O 127 (In3)", "r²SCAN, whole hole": -0.06, "r²SCAN, half a hole": -0.17, "LAK, whole hole": -0.08}, {"member": "cell 6, site 173, O 114 (In2Ga)", "r²SCAN, whole hole": -0.14, "r²SCAN, half a hole": -0.06}, {"note": "Its form leaves a lasting rearrangement of the film."}, {"note": "Its form leaves a lasting rearrangement of the film.", "r²SCAN, whole hole": -0.43, "r²SCAN, half a hole": -0.41, "LAK, whole hole": -0.53}, {"member": "cell 7, site 130, O 75 (In2Zn)", "note": "Its form leaves a lasting rearrangement of the film. Its form lies over another that a wider search found at its site.", "r²SCAN, whole hole": -0.3, "r²SCAN, half a hole": -0.29, "LAK, whole hole": -0.2}, {"member": "cell 7, site 130, from a later search, O 138 (In4)", "r²SCAN, whole hole": -0.01, "r²SCAN, half a hole": -0.15, "LAK, whole hole": -0.02}, {"member": "cell 7, site 164, O 89 (InGaZn)", "note": "Its form leaves a lasting rearrangement of the film. Its form lies over another that a wider search found at its site.", "r²SCAN, whole hole": -0.34, "LAK, whole hole": -0.36}, {"r²SCAN, whole hole": -0.2, "LAK, whole hole": -0.21}]}, {"quantity": "the change from the perfect film in the mean energy of the most changed O within 4 Å at charge +2, in eV", "methods_and_checks": ["Plane-wave PAW DFT in VASP 6.6.1, with the potentials In_d, Ga_d_GW, Zn, O and H, at 450 eV, in a periodic amorphous cell of about 72 metal atoms, made self-consistent at the one k-point (¼, ¼, ¼). Each run begins with a rough one in PBEsol, which in a charged cell gives a BRMIX warning, as it starts from neutral atoms. Every run is a single point at a structure that r²SCAN relaxed in our DFT code, in a cell that a learned potential had quenched. A defect's structure is a minimum from a search about one site. It needn't be the lowest there, nor its charge the stable one. The cell has one defect for about 100 O, and a uniform background cancels any charge. Its O are matched to the perfect film's by the least movement, which also names any vacant site, and a distance from the defect is from the nearest of that site and its H. The O K edge is the absorption of X-rays by one O's 1s electron, in the dipole approximation, as the mean of three polarisations. The cell is made self-consistent, without spin, with a whole 1s electron or half of one taken from that O and from the cell, in the meta-GGA r²SCAN or LAK. With that density held, the empty levels are found at four special k-points. A line's energy is its level, plus the cost in total energy of the whole hole in the same functional, plus one constant for each method, which puts crystalline ZnO's highest peak at 537.6 eV, the median of seven published spectra, which span 1.1 eV. Lines are Gaussians, 1 eV wide at half height, and there are no vibrations or excitations of a second electron. Everything is for 528 to 548 eV. The edge is where the cross-section first reaches 0.25 Mb, the mean energy is weighted by it, and a peak is a maximum that stands out by 3% of the highest. An initial-state shift is the depth of r²SCAN's 1s level with no hole, less the mean in the perfect cell. For that, the levels of the half of the atoms that lie furthest from the defect are aligned with the perfect cell's. The O is the hydroxyl's, or at a vacancy the one within 4 Å whose level the vacancy changes most, up or down. It's compared with the O at the same site of the perfect film. A film's spectrum would be the mean over all its O. The initial-state shifts aren't corrected for the charged defect's periodic images or background. In, Ga and Zn count as bonded to O within 2.65, 2.35 and 2.5 Å, and to H within 2.45, 2.2 and 2.25, and H to O within 1.3. At three sites in r²SCAN with a whole hole, a 3×3×3 mesh in place of the four k-points changed the cross-section by 1% on average, and moved the edge and peaks by at most 0.1 eV, though a faint peak can come or go. No larger cell was tried, and no second code has repeated a spectrum. Six measured peaks of crystalline β-Ga₂O₃, In₂O₃ and Mg(OH)₂ were compared with our nearest ones. On the scale that we had fixed beforehand, from the highest peaks of ZnO and MgO, r²SCAN's with a whole hole were 1.0 eV off on average, or 30% of the peaks' spacing, which misses our bar of 15%. That matched different peaks of MgO, so after seeing the spectra we set the scale here on ZnO alone. On it the miss is 0.5 eV (15%) with a whole hole in either functional, which is no fresh test. Half a hole does as well on the oxides, but gives no separate first peak in the hydroxide. The heights weren't checked, and we found no measured spectrum of a film like these or of a defect."], "members": [{"member": "cell 1, site 126, O 109 (InGaZn2)", "note": "Its form leaves a lasting rearrangement of the film.", "r²SCAN, whole hole": 0.02, "r²SCAN, half a hole": -0.09, "LAK, whole hole": 0.04}, {"note": "Its form leaves a lasting rearrangement of the film. Its form lies over another that a wider search found at its site.", "r²SCAN, whole hole": -0.1, "r²SCAN, half a hole": -0.18, "LAK, whole hole": -0.12}, {"r²SCAN, half a hole": -0.23, "LAK, whole hole": -0.21}, {"r²SCAN, whole hole": -0.41, "r²SCAN, half a hole": -0.52, "LAK, whole hole": -0.38}, {"member": "cell 1, site 98, O 105 (In3)", "note": "Its form leaves a lasting rearrangement of the film.", "r²SCAN, half a hole": -0.38, "LAK, whole hole": -0.29}, {"member": "cell 2, site 130, O 95 (In4)", "note": "Its form leaves a lasting rearrangement of the film.", "r²SCAN, whole hole": 0.03, "r²SCAN, half a hole": -0.05, "LAK, whole hole": 0.01}, {"note": "Its form leaves a lasting rearrangement of the film. Its form lies over another that a wider search found at its site.", "r²SCAN, whole hole": 0.05, "r²SCAN, half a hole": 0.0, "LAK, whole hole": 0.07}, {"note": "Its form leaves a lasting rearrangement of the film.", "r²SCAN, whole hole": -0.56, "r²SCAN, half a hole": -0.76, "LAK, whole hole": -0.59}, {"r²SCAN, whole hole": -0.14, "r²SCAN, half a hole": -0.26, "LAK, whole hole": -0.2}, {"member": "cell 2, site 171, O 93 (In3Ga)", "r²SCAN, whole hole": -0.39, "r²SCAN, half a hole": -0.6, "LAK, whole hole": -0.4}, {"member": "cell 3, site 163, O 123 (In3)", "r²SCAN, whole hole": -0.15, "LAK, whole hole": -0.15}, {"LAK, whole hole": -0.18}, {"member": "cell 3, site 166, O 121 (In2GaZn)", "note": "Its form leaves a lasting rearrangement of the film.", "r²SCAN, whole hole": -0.05, "r²SCAN, half a hole": -0.03, "LAK, whole hole": -0.06}, {"member": "cell 3, site 84, O 146 (In2Ga)", "note": "Its form leaves a lasting rearrangement of the film.", "r²SCAN, whole hole": -0.26, "r²SCAN, half a hole": -0.36, "LAK, whole hole": -0.29}, {"member": "cell 4, site 133, O 78 (InGaZn)", "r²SCAN, whole hole": 0.75, "r²SCAN, half a hole": 0.8, "LAK, whole hole": 0.73}, {"r²SCAN, whole hole": -0.33, "r²SCAN, half a hole": -0.56, "LAK, whole hole": -0.35}, {"note": "Its form leaves a lasting rearrangement of the film.", "r²SCAN, whole hole": 0.02, "r²SCAN, half a hole": -0.03, "LAK, whole hole": 0.01}, {"r²SCAN, half a hole": 0.15}, {"r²SCAN, whole hole": -0.3, "r²SCAN, half a hole": -0.38, "LAK, whole hole": -0.32}, {"r²SCAN, half a hole": -0.35, "LAK, whole hole": -0.33}, {"member": "cell 5, site 157, O 126 (In2GaZn)", "r²SCAN, whole hole": -0.48, "r²SCAN, half a hole": -0.47, "LAK, whole hole": -0.5}, {"note": "Its form lies over another that a wider search found at its site.", "r²SCAN, half a hole": -0.29}, {"note": "Its form leaves a lasting rearrangement of the film.", "r²SCAN, whole hole": 0.0, "r²SCAN, half a hole": -0.08, "LAK, whole hole": -0.02}, {"member": "cell 6, site 170, O 127 (In3)", "r²SCAN, whole hole": -0.29, "r²SCAN, half a hole": -0.36, "LAK, whole hole": -0.33}, {"member": "cell 6, site 173, O 114 (In2Ga)", "r²SCAN, whole hole": -0.18, "LAK, whole hole": -0.2}, {"note": "Its form leaves a lasting rearrangement of the film."}, {"note": "Its form leaves a lasting rearrangement of the film."}, {"member": "cell 7, site 130, O 75 (In2Zn)", "note": "Its form leaves a lasting rearrangement of the film. Its form lies over another that a wider search found at its site.", "r²SCAN, whole hole": -0.21, "r²SCAN, half a hole": -0.13}, {"member": "cell 7, site 130, from a later search, O 138 (In4)", "r²SCAN, whole hole": -0.04, "r²SCAN, half a hole": -0.14, "LAK, whole hole": -0.04}, {"member": "cell 7, site 164, O 89 (InGaZn)", "note": "Its form leaves a lasting rearrangement of the film. Its form lies over another that a wider search found at its site.", "r²SCAN, whole hole": -0.04, "r²SCAN, half a hole": -0.13, "LAK, whole hole": -0.07}, {"r²SCAN, half a hole": 0.07, "LAK, whole hole": 0.14}]}]}